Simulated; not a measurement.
{"formula": "Ag3Bi3TiS8", "space_group": "R-3m", "property": "dielectric response", "method": {"name": "r²SCAN perturbation theory, at 0 K", "program": "dft", "known_error": "In our tests of r²SCAN on salts of Pb or Bi, without spin–orbit coupling, the electronic permittivity was typically 26% too low where it was over 10 (6 crystals)."}, "notes": ["The indices and the reflectance, at normal incidence, hold well below the gap and above the vibrations, and the polarisability is by Clausius and Mossotti's relation. A single permittivity is a mean over directions, and the single index and the reflectance follow from the mean electronic permittivity. The principal indices are listed lowest first, and the birefringence is their spread.", "Tensors have x along a and y in the plane of a and b, and a Born tensor is that of the atom at its site's listed position, with a row for each direction of the field. An element's sites are numbered in the structure's order.", "The listed frequencies are harmonic, at Γ and transverse, with each degenerate set given once, and a negative one is imaginary. Stability away from Γ wasn't calculated.", "The remaining notes are on the crystal's structure and ground state.", "r²SCAN puts Cu's and Ag's filled d levels too high, so such a compound's gap is typically 0.6 to 1.1 eV too narrow, and can close."], "caution": "Some of these results are doubtful; see the notes after them.", "values": {"static_permittivity": null, "electronic_permittivity": 15.9, "ionic_permittivity": null, "refractive_index": 3.99, "principal_refractive_indices": [3.197, 4.331, 4.331], "birefringence": 1.134, "reflectance_below_the_gap": 0.359, "electronic_polarisability_Å3_per_formula_unit": 68.0, "static_permittivity_tensor": null, "electronic_permittivity_tensor": [[18.8, 0, 0], [0, 18.8, 0], [0, 0, 10.2]], "born_charges_e": [{"site": "Ag", "mean": 1.78, "tensor": [[1.64, 0, 0], [0, 1.61, 0.15], [0, 0.05, 2.08]]}, {"site": "Bi", "mean": 5.48, "tensor": [[8.53, 0, 0], [0, 5.49, 1.15], [0, 0.89, 2.41]]}, {"site": "Ti", "mean": 7.0, "tensor": [[9.38, 0, 0], [0, 9.38, 0], [0, 0, 2.22]]}, {"site": "S1", "mean": -3.49, "tensor": [[-3.83, 0, 0], [0, -3.83, 0], [0, 0, -2.8]]}, {"site": "S2", "mean": -3.63, "tensor": [[-5.02, 0.72, 0.01], [0.72, -4.19, -0.01], [0.19, -0.11, -1.68]]}], "infrared_active_frequencies_cm-1": [-44, 39, 48, 51, 60, 63, 69, 71, 86, 114, 137, 151, 199, 201, 210, 244, 257], "permittivity_that_each_adds": null, "other_optical_frequencies_cm-1": [32, 48, 149, 192, 199, 204, 205, 216, 267, 267, 282], "highest_polar_longitudinal_frequency_cm-1": 278}, "structure": {"cell": {"a": 7.88, "c": 19.103}, "sites": [["Ag", "9d", 0.5, 0, 0.5], ["Bi", "9e", 0.5, 0, 0], ["Ti", "3a", 0, 0, 0], ["S", "6c", 0, 0, 0.2455], ["S", "18h", 0.1483, 0.8517, 0.0756]], "relaxed_in": "r²SCAN", "starting_structure": "a calculated one from the Alexandria database"}, "ground_state": {"method": "r²SCAN", "program": "dft", "energy_above_hull_meV_per_atom": 30, "magnetic_order": "none"}, "notes_on_the_results": {"notes": ["The least direct gap is only 0.68 eV in r²SCAN, whose gaps are usually too narrow, and spin–orbit coupling is left out, so the electronic permittivity and the figures that follow from it may be far off.", "The static permittivity is too unsure to count as a result. A vibration at Γ is imaginary, at 44i cm⁻¹, so in r²SCAN the crystal would distort, unless zero-point motion or heat holds it. The ions' response holds only at a minimum. Moving the atoms along the vibration at 44i cm⁻¹ would lower the space group to Cm or C2, or further, depending on how its components are combined. From the electrons and the real vibrations alone, the static permittivity would be 108 in the plane of a and b and 17.8 along c, with a mean of 78.2. That leaves out a polar vibration that came out imaginary or at zero, so a real crystal's value may be far higher for a field along that vibration's dipole.", "The lowest optical vibration's kinetic energy is 39% Bi, 39% S and 19% Ti, and the highest one's 100% S.", "By site, the lowest vibration's kinetic energy is 39% Bi, 38% S2 and 19% Ti.", "The structure's symmetry forbids piezoelectricity."]}, "run_times": {"this_property": ["r²SCAN DFPT Γ-point phonons, permittivity and Born charges with their ground state (15 atoms, 5×5×5 k-mesh, 7×7×7 k-mesh for the density and further k-points of its own for the field's response): 3.1 min on 16 vCPUs (Intel Xeon).", "r²SCAN DFPT Γ-point phonons with their ground state (15 atoms, 8×8×8 k-mesh): 7.2 min on 16 vCPUs (Intel Xeon).", "Together these used 2.7 vCPU-hours."]}}